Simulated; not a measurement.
{"formula": "TlZnP3O9", "space_group": "Pbcm", "property": "refractive index and optical absorption", "method": {"name": "r²SCAN by independent particles, moved to HSE06's gap, without excitons, local fields, phonons or spin–orbit coupling", "program": "dft", "known_error": "In our tests on 54 crystals with direct gaps over 1.2 eV, it missed the refractive index measured below the gap by 3% on average, while Abbe numbers were about a quarter too high, and absorption near the edge was often only half the measured."}, "notes": ["If p, d or f levels of Tl form a band edge, spin–orbit coupling mixes them, which can shrink the spread between polarisations.", "The onsets share the error of HSE06's gap. In our tests on 56 compounds of Tl, Pb or Bi, HSE06 without spin–orbit coupling missed the measured gap by 0.5 eV on average, and was usually too wide.", "Coordinates of k are in the reciprocal axes of the conventional cell.", "The remaining notes are on the crystal's structure and ground state.", "The gap in r²SCAN is typically 20 to 30% too narrow, by our tests.", "With spin–orbit coupling a gap in r²SCAN is usually too narrow, so it needn't be nearer the real one than the gap without."], "caution": "Some of these results are doubtful; see the notes after them.", "values": {"refractive_index_at_long_wavelengths": 1.67, "electronic_permittivity": 2.8, "refractive_index_at_589_nm": 1.69, "refractive_index_at_589_nm_by_polarisation": {"along a": 1.7, "along b": 1.69, "along c": 1.69}, "birefringence_at_long_wavelengths": 0.007, "birefringence_at_589_nm": 0.009, "abbe_number": 50, "onset_of_direct_absorption_at_1_per_μm_eV": 5.72, "onset_above_band_gap_eV": 0.02, "onset_of_direct_absorption_at_10_per_μm_eV": 6.18, "direct_absorption_at_589_nm_per_μm": 0, "efficiency_of_an_ideal_solar_cell_0.5_μm_thick_by_direct_absorption_percent": 0.0}, "structure": {"cell": {"a": 5.116, "b": 11.915, "c": 13.086}, "sites": [["Tl", "4d", 0.0399, 0.1234, 0.25], ["Zn", "4a", 0, 0, 0], ["P", "4c", 0.7476, 0.25, 0], ["P", "8e", 0.489, 0.0841, 0.6352], ["O", "4d", 0.4343, 0.8825, 0.25], ["O", "8e", 0.1037, 0.6562, 0.0475], ["O", "8e", 0.203, 0.0618, 0.629], ["O", "8e", 0.3258, 0.4958, 0.5986], ["O", "8e", 0.4526, 0.703, 0.5832]], "relaxed_in": "r²SCAN", "starting_structure": "a measured one from the Crystallography Open Database"}, "ground_state": {"method": "r²SCAN", "program": "dft", "energy_above_hull_meV_per_atom": 0, "magnetic_order": "none"}, "notes_on_the_results": {"notes": ["Every transition is moved up by 0.82 eV, which makes the least direct gap 5.71 eV, as in HSE06. That is also its band gap, to within 0.02 eV.", "The transition across r²SCAN's least direct gap, at the zone-boundary point k = (0.5, 0, 0), is allowed: its Kane energy 2|p|²/m is 1.18 eV, as a mean over polarisations (3.5 along a, 0.00 along b and 0.00 along c). That is summed over the 2 transitions within about 0.03 eV of the lowest.", "Some polarisation reaches 1 per μm at 5.71 eV, and at 6.24 eV all of them do, a spread of 0.53 eV. By axis, it is first reached at 5.71 eV along a, 6.21 eV along b and 6.24 eV along c.", "Up to 13 eV, the mean ε₂, smoothed by 0.1 eV, has peaks of 1.8 at 7.4 eV, 2.7 at 8.4 eV and 2.8 at 10.4 eV.", "Spin–orbit coupling, which is left out, narrows the least direct gap by 0.21 eV, and may move the onsets by as much.", "The remaining notes are on the crystal's structure and ground state.", "The ground state's band edges weren't searched for again with spin–orbit coupling, so its gap with that may be too wide."]}, "run_times": {"this_property": ["HSE06 single point with band energies (56 atoms, 8 k-points, bands at 5 k-points): 34 s on 32 vCPUs (AMD EPYC).", "r²SCAN single point with independent-particle optics (56 atoms, 24 k-points, 12-point k-mesh for the optics, 357 bands, k·p interpolation between the k-points): 79 s on 16 vCPUs (AMD EPYC).", "r²SCAN single point with independent-particle optics (56 atoms, 24 k-points, 1 k-point for the optics, 106 empty bands): 37 s on 16 vCPUs (AMD EPYC).", "Together these used 49 vCPU-minutes."]}}